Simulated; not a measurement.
{"formula": "Zr2Ti2C3", "space_group": "C2/m", "property": "Raman spectrum", "method": {"name": "harmonic modes at Γ, from force constants by perturbation theory in r²SCAN", "program": "The DFT code, with our own scripts for the modes and their symmetries", "known_error": "In our tests on 8 metals, half of 23 measured Raman lines were met within 2.1%, but three were 13 to 15% off."}, "notes": ["Only a few kinds of bond are examined in naming a mode's motion, so it may also stretch others.", "The lines' areas aren't calculated.", "The k-points can move a metal's low modes far: in our tests a denser mesh raised one by half in one metal, and made a large imaginary one real in another."], "caution": "Some of these results are doubtful; see the notes after them.", "structure": {"cell": {"a": 10.86, "b": 3.256, "c": 5.478, "beta": 104.39}, "sites": [["Zr", "4i", 0.3814, 0, 0.1364], ["Ti", "4i", 0.1438, 0, 0.3528], ["C", "2a", 0, 0, 0], ["C", "4i", 0.2504, 0, 0.7373]], "relaxed_in": "r²SCAN", "starting_structure": "a calculated one from the Alexandria database"}, "values": {"lines_allowed_by_symmetry": 9, "strongest_line_cm-1": null, "strongest_line_percent_of_area": null, "strongest_line_efficiency_1e-9_per_cm_per_sr": null, "total_efficiency_1e-9_per_cm_per_sr": null, "lines": [{"frequency_cm-1": 186, "symmetry": "Bg", "kinetic_energy_and_motion": "Zr 98%"}, {"frequency_cm-1": 191, "symmetry": "Ag", "kinetic_energy_and_motion": "Zr 80%, Ti 19%"}, {"frequency_cm-1": 235, "symmetry": "Ag", "kinetic_energy_and_motion": "Zr 79%, Ti 19%"}, {"frequency_cm-1": 273, "symmetry": "Bg", "kinetic_energy_and_motion": "Ti 95%"}, {"frequency_cm-1": 290, "symmetry": "Ag", "kinetic_energy_and_motion": "Ti 69%, Zr 28%"}, {"frequency_cm-1": 373, "symmetry": "Ag", "kinetic_energy_and_motion": "Ti 87%"}, {"frequency_cm-1": 544, "symmetry": "Bg", "kinetic_energy_and_motion": "C 97%; stretches Ti–C"}, {"frequency_cm-1": 547, "symmetry": "Ag", "kinetic_energy_and_motion": "C 95%; stretches Ti–C"}, {"frequency_cm-1": 635, "symmetry": "Ag", "kinetic_energy_and_motion": "C 99%; stretches Ti–C"}], "optical_modes_by_where_symmetry_allows_them": {"Raman": "6Ag + 3Bg", "infrared": "3Au + 6Bu"}}, "ground_state": {"method": "r²SCAN", "program": "dft", "energy_above_hull_meV_per_atom": 15, "magnetic_order": "none"}, "notes_on_the_results": {"notes": ["In r²SCAN the crystal has no gap, so any laser would be in resonance.", "A separate calculation of its harmonic spectrum, by frozen waves, found no imaginary mode at its own wavevectors."]}, "run_times": {"this_property": ["r²SCAN DFPT Γ-point phonons with their ground state (7 atoms, 972 k-points): 19 min on 16 vCPUs (Intel Xeon)."]}}